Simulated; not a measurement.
{"formula": "Ba3SnP3", "space_group": "P2_1/c", "property": "pair of antisites", "of": {"defect": "Ba and Sn on each other's sites", "ends_as": "another defect, in which an exchanged atom lies far from the site that it was given", "charge": 0}, "method": {"name": "r²SCAN+rVV10 supercell, relaxed in a fixed cell", "program": "dft", "known_error": "It wasn't checked against measurement; in our tests larger cells changed it by up to 0.52 eV, and may change it by more where the two atoms aren't neighbours or leave their sites."}, "notes": ["Two nearby atoms of unlike elements, from among Ba and Sn, were exchanged in a supercell of 84 atoms that repeats every 12.7 Å, and all atoms were relaxed in the fixed cell.", "Only the neutral defect was calculated, though in a crystal with a gap a charged one may cost less.", "An element's sites are numbered in the order in which the structure lists them.", "The values leave out spin–orbit coupling."], "caution": "The crystal's structure or ground state is in some doubt; see the notes after the results.", "structure": {"cell": {"a": 8.819, "b": 12.697, "c": 8.625, "beta": 114.23}, "sites": [["Ba", "4e", 0.0001, 0.1648, 0.0088], ["Ba", "4e", 0.2321, 0.5696, 0.2016], ["Ba", "4e", 0.4396, 0.2053, 0.821], ["Sn", "4e", 0.3354, 0.5062, 0.8616], ["P", "4e", 0.1664, 0.1322, 0.433], ["P", "4e", 0.2574, 0.6972, 0.8749], ["P", "4e", 0.3407, 0.0314, 0.0806]], "relaxed_in": "r²SCAN+rVV10", "starting_structure": "a calculated one from the Materials Project"}, "values": {"energy_to_exchange_two_nearby_atoms_eV": 2.65}, "ground_state": {"method": "r²SCAN+rVV10", "program": "dft", "energy_above_hull_meV_per_atom": 0, "magnetic_order": "none"}, "notes_on_the_results": {"notes": ["The cheapest pair is Ba2–Sn (3.50 Å), whose exchange takes 2.65 eV.", "The exchanged Sn ends 1.6 Å from the site that it was given, so the energy is that of what the swap turns into, and not of a plain pair of antisites. The distances that shorten by 0.4 Å or more, to under 3.6 Å, are 2 Ba–Sn from 3.91 to 3.23 Å, 3 P–Sn from 3.33 to 2.46 Å, 1 Ba–Sn from 4.90 to 3.56 Å and 2 Ba–P from 4.28 to 3.32 Å. In all, 2 Sn and 1 Ba move by 0.9 to 1.6 Å.", "The crystal's gap in r²SCAN+rVV10 is 1.03 eV, and the swap leaves 2.0 empty states in it, about 0.4 eV above the valence band.", "A learned potential (PET-OMat) gave DFT its first guesses, and found no other low minimum by pushing the atoms around this pair, leaving aside any in which it goes back. Also relaxed: Ba3–Sn (3.92 Å) from a pushed guess, 0.31 eV higher; Ba3–Sn (3.92 Å) from its first guess, 0.33 eV higher; Ba3–Sn (3.98 Å), 0.41 eV higher; Ba1–Sn (3.91 Å), 0.84 eV higher.", "The remaining notes are on the crystal's structure and ground state.", "At its size, the gap in r²SCAN+rVV10 is typically 20 to 40% too narrow, by our tests, and can be under half the real one."]}, "run_times": {"this_property": ["The learned potential PET-OMat, relaxations of a supercell with an antisite pair (84 atoms, 4 defect positions): 96 s on 16 vCPUs (AMD EPYC).", "r²SCAN+rVV10 relaxation in a fixed cell, 6 runs (84 atoms, 4 k-points): from 56 s (5 steps) to 1.7 min (10 steps) on 16 vCPUs (AMD EPYC), summing to 7.8 min.", "r²SCAN+rVV10 single point, 12 runs: from 13 s (28 atoms, 24 k-points) to 2.3 min (84 atoms, 4 k-points, spin-polarised) on 16 vCPUs (AMD EPYC), summing to 15 min.", "r²SCAN+rVV10 single point (28 atoms, 12 k-points): 21 s on 4 vCPUs (AMD EPYC).", "Together these used 6.5 vCPU-hours.", "Its runs, timed or not, include those on the perfect crystal."]}}